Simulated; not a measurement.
{"formula": "CsGdMnSe3", "space_group": "Cmcm", "property": "band gap and magnetic moments under pressure", "method": {"name": "r²SCAN+rVV10, from cells of slightly less and more volume with the shape and atoms relaxed, at 0 K", "program": "dft", "known_error": "In our tests of r²SCAN on nine mostly stiff crystals without moments, the gap's dE/d ln V was on average 1.0 eV from the measured one and its dE/dP 7 meV per GPa, though a soft crystal's error per GPa can be many times that, and those tests say nothing of a magnet's slopes."}, "notes": ["The remaining notes are on the crystal's structure and ground state.", "Without a U, the gap in r²SCAN+rVV10 of a compound with moments on an open d shell can be several times too narrow.", "r²SCAN+rVV10 can choose the wrong magnetic order, or give one to a crystal that really has none."], "caution": "Some of these results are doubtful; see the notes after them.", "values": {"gap_slope_with_pressure_meV_per_GPa": -36.0, "gap_slope_with_log_volume_eV": 0.93, "least_direct_gap_slope_with_log_volume_eV": 0.89, "log_moment_slope_with_log_volume": 0.03, "hydrostatic_bulk_modulus_GPa": 25.8}, "structure": {"cell": {"a": 4.205, "b": 15.741, "c": 11.109}, "sites": [["Cs", "4c", 0, 0.2605, 0.25], ["Gd", "4a", 0, 0, 0], ["Mn", "4c", 0, 0.5404, 0.25], ["Se", "4c", 0, 0.9473, 0.25], ["Se", "8f", 0, 0.3797, 0.5571]], "relaxed_in": "r²SCAN+rVV10", "starting_structure": "a measured one from the Crystallography Open Database"}, "ground_state": {"method": "r²SCAN+rVV10", "program": "dft", "energy_above_hull_meV_per_atom": 0, "band_gap_eV": 2.04, "magnetic_order": "antiferromagnetic"}, "notes_on_the_results": {"notes": ["With 2% less and more volume (steps of 0.02 in ln V), and the shape and atoms relaxed, in the same magnetic order, the pressure changes by +0.54 and −0.49 GPa, which is a bulk modulus of 25.8 GPa. Each 1% of volume changes a by 0.24%, b by 0.55% and c by 0.21%.", "The r²SCAN+rVV10 gap changes by −20 meV when squeezed and by +17 meV when stretched, so dE/d ln V is 0.93 eV and dE/dP is −36.0 meV per GPa.", "The least direct gap changes by −19 meV when squeezed and by +16 meV when stretched, so its dE/d ln V is 0.89 eV and its dE/dP is −34.6 meV per GPa.", "The integral of the spin density's size, which is 1.98 μB per atom, changes by −0.06% when squeezed and by +0.05% when stretched, so d ln m/d ln V is 0.03.", "A slope of under 1 eV in the volume is within the method's error, so even its sign is unsure.", "The remaining notes are on the crystal's structure and ground state.", "In its magnetic order, a distortion shifts atoms by up to 0.01 Å, which is averaged out in the structure that is given."]}, "run_times": {"this_property": ["r²SCAN+rVV10 relaxation in a fixed cell, 7 runs (24 atoms, 60 k-points, spin-polarised): from 58 s (1 step) to 2.0 min (4 steps) on 16 vCPUs (AMD EPYC), summing to 12 min.", "r²SCAN+rVV10 single point with band energies, 3 runs (24 atoms, 60 k-points, bands at 58 k-points, spin-polarised): 2.1 to 2.3 min each on 16 vCPUs (AMD EPYC), summing to 6.6 min.", "Together these used 4.8 vCPU-hours."]}}